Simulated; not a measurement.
{"formula": "Fe2CoP", "space_group": "I-4", "property": "plasma frequency and Fermi velocity", "method": {"name": "r²SCAN", "program": "The DFT code and BoltzTraP2 26.3.1", "known_error": "In our tests on 28 metals, its plasma frequencies missed the measured ones by 13% in the median and were mostly too high, most of all in the magnets Fe and FeSn, at 1.7 and 2.6 times the measured."}, "notes": ["BoltzTraP2 interpolated the bands from 168 irreducible k-points. The sums over the Fermi surface are at 300 K, without spin–orbit coupling. The plasma frequency is Drude's, unscreened. All electrons are taken to have one mean free path λ, which isn't calculated. Correlations that make electrons heavier are left out.", "These are the figures of the magnetic order that is given, and can change much with that order.", "The remaining notes are on the crystal's structure and ground state.", "r²SCAN puts the magnetic metals Cr, Fe and Co too low in energy beside many of their compounds, so one that has been made can seem unstable, most of all where that element is among its competing phases.", "r²SCAN can give a metal moments that are too large, or that the real one lacks, and can choose the wrong order."], "structure": {"cell": {"a": 8.991, "c": 4.425}, "sites": [["Fe", "8g", 0.0409, 0.1342, 0.2386], ["Fe", "8g", 0.0761, 0.6111, 0.0278], ["Co", "8g", 0.1636, 0.7211, 0.4953], ["P", "8g", 0.0551, 0.2114, 0.738]], "relaxed_in": "r²SCAN", "starting_structure": "a calculated one from the Alexandria database"}, "values": {"plasma_frequency_eV": 2.18, "rms_fermi_velocity_1e5_m_per_s": 1.78, "resistivity_times_mean_free_path_1e-16_ohm_m2": 27.2, "lowest_plasma_frequency_eV": 1.84, "highest_plasma_frequency_eV": 2.74, "resistivity_times_mean_free_path_along_best_axis_1e-16_ohm_m2": 19.0, "resistivity_times_mean_free_path_along_worst_axis_1e-16_ohm_m2": 34.8, "spin_polarisation_of_current_percent": 73}, "ground_state": {"method": "r²SCAN", "program": "dft", "energy_above_hull_meV_per_atom": 70, "magnetic_order": "ferromagnetic"}, "notes_on_the_results": {"notes": ["The plasma frequency is 1.84 eV in the ab plane and 2.74 along c, with a root mean square of 2.18.", "The resistivity times λ is 34.8 × 10⁻¹⁶ Ω m² in the ab plane and 19.0 along c, with a harmonic mean of 27.2.", "The mean plasma frequency is 2.03 eV for the majority spin and 0.81 eV for the minority spin, which add in squares. In these sums the two spins have 0.11 and 0.53 states per eV and atom, with root-mean-square velocities of 3.91 and 0.73 × 10⁵ m/s. With one relaxation time, the current's spin polarisation is 73%, in favour of the majority spin."]}, "run_times": {"this_property": ["r²SCAN single point with band energies, 4 runs (16 atoms, 648 k-points, spin-polarised): from 56 s (bands at 168 k-points) to 66 s (bands at 160 k-points) on 16 vCPUs, summing to 4.1 min.", "BoltzTraP2, band interpolation and Boltzmann transport, 2 runs (16 atoms, 19 bands): 5 s (96 irreducible k-points) and 6 s (168 irreducible k-points) on 4 vCPUs (AMD EPYC).", "Together these used 66 vCPU-minutes."]}}